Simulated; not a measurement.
{"formula": "AcI3", "space_group": "P6_3/m", "property": "spin–orbit splittings at the band edges", "method": {"name": "r²SCAN with spin–orbit coupling", "program": "dft", "known_error": "In our tests on 11 semiconductors with no atom heavier than tellurium, r²SCAN's split-off energies were typically 5% under the measured ones (in Carrier and Wei, arXiv:cond-mat/0403409), while its gaps are usually too narrow, and its spin splittings have had only one test against measurement (Sakano et al., arXiv:1205.3005)."}, "notes": ["The bands, and so the gap, were made self-consistent with spin–orbit coupling, with no atom moved.", "The crystal has an inversion, which with time reversal keeps every level twofold, so no band's spins are split.", "The remaining notes are on the crystal's structure and ground state.", "The gap of a halide in r²SCAN+rVV10 is typically 25 to 35% too narrow, by our tests.", "With spin–orbit coupling a gap in r²SCAN+rVV10 is usually too narrow, so it needn't be nearer the real one than the gap without."], "values": {"r²SCAN_gap_without_the_coupling_eV": 3.3, "r²SCAN_gap_with_the_coupling_eV": 2.93, "valence_top_at": "Γ", "conduction_bottom_at": "Γ", "valence_spin_splitting_meV": 0, "valence_spin_splitting_coefficient_α_eV_Å": 0, "conduction_spin_splitting_meV": 0, "conduction_spin_splitting_coefficient_α_eV_Å": 0}, "structure": {"cell": {"a": 8.85, "c": 4.931}, "sites": [["Ac", "2c", "1/3", "2/3", 0.25], ["I", "6h", 0.3823, 0.0855, 0.25]], "relaxed_in": "r²SCAN+rVV10", "starting_structure": "a calculated one from the Alexandria database"}, "ground_state": {"method": "r²SCAN+rVV10", "program": "dft", "energy_above_hull_meV_per_atom": 0, "magnetic_order": "none"}, "notes_on_the_results": {"notes": ["Without the coupling, the valence edge at Γ has three levels within 90 meV. With it, the second pair of levels there lies 33 meV lower than the first, and the third 870 meV lower. The closest fit to one threefold level has a split-off energy of 851 meV. That doesn't count as a value, since without the coupling another level lies 519 meV lower, and the coupling here may be strong enough to mingle the two.", "Without the coupling, the conduction edge isn't a threefold level that lies clear of the other bands, so it gets no split-off energy."]}, "run_times": {"this_property": ["r²SCAN single point, 2 runs (8 atoms): 11 s (45 k-points) and 20 s (200 k-points) on 4 vCPUs (AMD EPYC).", "r²SCAN single point with band energies, 2 runs (8 atoms, 45 k-points): 12 s (bands at 3 k-points) and 34 s (bands at 57 k-points) on 4 vCPUs (AMD EPYC).", "r²SCAN+SOC single point with band energies (8 atoms, 45 k-points, with a search for the band edges over many further k-points): 91 s on 16 vCPUs (AMD EPYC).", "Together these used 29 vCPU-minutes."]}}